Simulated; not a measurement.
{"formula": "HgCdTeSe", "space_group": "R3m", "property": "point defect", "of": {"defect": "F on Te's site"}, "method": {"name": "HSE06 supercell at one k-point, with the atoms held where r²SCAN+rVV10 left them after a search in PBEsol, and corrected for its size", "program": "VASP 6.6.1, with our DFT code for the band gap and the permittivities, and pydefect 0.10.1 for the correction", "known_error": "Twenty donors' levels were 0.13 eV from measured ones on average, but the eight deeper than 0.1 eV were 0.3 off and the worst 1.2; those tests had no host whose gap r²SCAN closes."}, "notes": ["Charges from +1 to −1 were calculated, in a supercell of 48 atoms whose images lie 11.8 Å apart. There, at one mean-value k-point, away from Γ, VASP relaxed eleven defect structures with PBEsol, and then, with r²SCAN+rVV10, the best at each charge that the defect held. A relaxation stops, often at its first step in the second functional, once it is predicted to gain under 4 meV more in the first or 8 meV in the second, and that gain is counted. One that runs out of steps may have up to 50 meV left. The size correction (after Kumagai and Oba) uses a static permittivity of 13.4 to 15.1 by axis, from our DFT code's perturbation theory with r²SCAN. That functional gives this crystal next to no gap, so the permittivity is a rough one, from a coarse k-mesh that avoids the points of high symmetry.", "A shallow level's depth isn't the hybrid's own, since the model takes its mass and permittivity from the study in r²SCAN."], "caution": "Some of these results are doubtful; see the notes after them.", "structure": {"cell": {"a": 4.474, "c": 21.856}, "sites": [["Hg", "3a", 0, 0, 0], ["Cd", "3a", 0, 0, 0.4892], ["Te", "3a", 0, 0, 0.6189], ["Se", "3a", 0, 0, 0.122]], "relaxed_in": "r²SCAN+rVV10", "starting_structure": "a calculated one from the Alexandria database"}, "values": {"host_band_gap_eV": 0.4, "stable_charges": [1, 0], "transition_levels": [{"charges": "+1/0", "above_valence_band_eV": 0.4, "below_conduction_band_eV": 0.0, "kind": "shallow donor"}]}, "ground_state": {"method": "r²SCAN+rVV10", "program": "our DFT code", "energy_above_hull_meV_per_atom": 41, "magnetic_order": "none"}, "notes_on_the_results": {"notes": ["VASP then ran HSE06 on three of the defect's structures and on the perfect cell, with the atoms held. Those are the states that were stable in r²SCAN or might become so, and the hybrid hasn't tested any other charge. The valence-band top is the perfect cell's highest level, moved by r²SCAN's step from its k-point to the true top, and the gap of 0.4 eV is HSE06's by our DFT code. Spin–orbit coupling is left out, and may narrow that gap by up to a few tenths of an eV.", "As the Fermi level rises through the gap, the defect's charge goes from +1 to 0. (+1/0) is shallow: no deeper state of its electron was found, and a hydrogen-like model with a calculated band mass of 0.064 free-electron masses binds it by under 0.01 eV. No negative state was found to be stable in the gap (though the crossing (+1/−1) lies only 0.24 eV inside the conduction band).", "Counting from the valence-band top, the study from r²SCAN+rVV10's energies, in the same gap, has (+1/−1) at 0.36 eV.", "At a charge of +1, it has 1 Cd at 2.14 Å and 1 Hg at 2.63 Å, where Te had 3 Hg at 2.79 Å and 1 Cd at 2.83 Å (of which 2 Hg are now 3.06 to 3.50 Å away), and lies 0.5 Å off the site.", "With so narrow a gap in r²SCAN the bands are far from parabolic, so the band mass is rough, and so is a shallow level's depth. Only the nearest neighbours are listed, so longer bonds may be left out.", "In r²SCAN+rVV10 the crystal's bands meet or nearly do, so its step to the valence-band top is rough.", "The remaining notes are on the crystal's structure and ground state.", "The ground state's bands, in r²SCAN+rVV10, touch or overlap only slightly, and that functional can close a real gap."]}, "run_times": {"this_property": ["Our DFT code, r²SCAN single point, 2 runs (4 atoms): 7 s (108 k-points) and 29 s (1,728 k-points) on 4 vCPUs (AMD EPYC).", "Our DFT code, r²SCAN single point with band energies, 2 runs (4 atoms, 392 k-points): 11 s (bands at 3 k-points) and 26 s (bands at 180 k-points) on 4 vCPUs (AMD EPYC).", "Our DFT code, r²SCAN single point with band energies (4 atoms, 392 k-points, bands at 663 k-points): 16 s on 16 vCPUs (AMD EPYC).", "Our DFT code, HSE06 single point (4 atoms, 108 k-points): 21 s on 16 vCPUs (AMD EPYC).", "Our DFT code, HSE06 single point with band energies (4 atoms, 108 k-points, bands at 3 k-points): 17 s on 16 vCPUs (Intel Xeon 6975P-C).", "Our DFT code, r²SCAN single point with band energies (4 atoms, 196 k-points, bands at 4 k-points): 5 s on 4 vCPUs (Intel Xeon 6975P-C).", "Our DFT code, r²SCAN DFPT permittivity and Born charges with their ground state (4 atoms, 64 k-points): 6.3 min on 4 vCPUs (Intel Xeon Platinum 8124M).", "Our DFT code, r²SCAN DFPT Γ-point phonons with their ground state (4 atoms, 64 k-points): 31 s on one H100 GPU.", "pydefect, finite-size charge corrections, 12 runs: 2 to 4 s each on 4 vCPUs (AMD EPYC), summing to 34 s.", "Its runs, timed or not, include those on the perfect crystal, and the semilocal search for the defect's structures."]}}